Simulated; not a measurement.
{"material": "amorphous Ga₀.₇Zr₀.₃O₁.₆₅ on SiGe", "family": "amorphous insulators on silicon, germanium and other cubic channels", "design": {"channel": "SiGe", "host": "Ga", "guest": "Zr", "share": 0.3, "nitrogen": 0}, "what": "one periodic stack of amorphous Ga₀.₇Zr₀.₃O₁.₆₅ and SiGe(001), with two interfaces", "formula": "Ga34Zr15Ge44O97Si44", "method": "A stack is periodic, with two abrupt interfaces on SiGe(001), and has no native oxide, interlayer, hydrogen or fixed charge. The insulator has just enough extra anions to take the electrons of the faces' cut bonds. The channel is an unstrained, ordered cell of eight atoms, and not a random alloy. The insulator was melted and quenched between the faces by the learned potential PET-MAD, with every mass set to 25 u, under restraints that keep the channel whole, its back bonds free of anions, the anions apart and the film unpolarised. Then r²SCAN relaxed it for up to about eight steps at one k-point, with the channel's inner planes held, and lined up the two sides by the potentials at their atoms. The insulator's edges are medians over 6 cells of the glass alone, which PET-MAD quenched and r²SCAN relaxed. They are from PBE0 with 1/ε∞ of exact exchange, in one snapshot of PET-MAD's zero-point and 300 K vibrations. The channel's edges are HSE06's at r²SCAN's lattice, with the valence edge raised as spin–orbit coupling raises r²SCAN's. The code is our DFT code, but for the channel's lattice and spin–orbit shift and the glass's ε∞, which are VASP's.", "check_against_measurements": {"summary": "This method failed its check, against internal photoemission from one group on 12 channels and photoemission from seven groups on silicon. Between channels, a change in the insulator's conduction edge over the channel's valence edge was 0.68 eV off (root mean square), where 0.5 was allowed and predicting no change gives 0.70. A change of insulator was 0.69 eV off for electrons, against 0.64, and 0.87 for holes, against 0.92. Without silica, both were about twice as far off as predicting no change. Against internal photoemission, the conduction edges of insulators other than silica lay 0.5 eV too low on silicon, on average, and 0.5 eV too high on germanium. Barriers for holes were 0.7 eV too high on average, and Al₂O₃'s and HfO₂'s on silicon 0.9 to 2.3 eV too high. Nine of the alloy channels weren't compared, SiGe among them. The channel's gap, which the barrier for electrons subtracts, is unchecked, as are the density, the permittivity and the bonds.", "properties": {}}, "caveats": ["The potential feels no long-range field, and it sets where the ions near the interface end up, and so the interface's dipole. Melting eight pairs again in r²SCAN moved their mean barriers by up to 0.7 eV, and the standard errors leave that out.", "A stack has a gap if r²SCAN gives it over 0.3 eV at its one k-point. The others are averaged in, and the mean is unsound if they are the majority.", "By our own rule, a cell is partly crystallised if its cations' strongest Bragg peak is over half a perfect crystal's. Glassy ones have 0.15 to 0.4 of it, and some lie between.", "The hybrid's gaps of these glasses can miss those of real films by about 2 eV either way. Silica's is 9.9 eV against a measured 8.9 (Afanas'ev and Stesmans, 2000)."], "this_stack": {"electron_barrier_ev": 0.842, "hole_barrier_ev": 3.581, "r2scan_gap_at_one_k_point_ev": 1.138}, "mean_of_all_stacks": {"electron_barrier_ev": 0.588, "hole_barrier_ev": 3.833, "percent_with_a_gap": 100.0}, "partly_crystallised": false, "strongest_bragg_peak_of_the_cations": 0.255, "mean_atom_of_the_channel_faces": {"bonds_to_insulator_anions": 2.0, "bonds_to_insulator_cations": 0.0, "bonds_along_the_face": 0.0, "share_with_under_four_bonds": 0.062}, "largest_force_left_ev_angstrom": 0.063, "quench_ps": 14.1, "structure_from_learned_potential": {"lattice_angstrom": [[11.106, 0.0, 0.0], [0.0, 11.106, 0.0], [0.0, 0.0, 32.56]], "sites_fractional": [["Si", 0.9837, 0.9577, 0.4237], ["Ge", 0.2626, 0.2697, 0.437], ["Si", 0.9832, 0.472, 0.4256], ["Ge", 0.2709, 0.7742, 0.4263], ["Si", 0.4898, 0.9732, 0.4198], ["Ge", 0.7909, 0.2469, 0.4195], ["Si", 0.4568, 0.4937, 0.4409], ["Ge", 0.7571, 0.7572, 0.436], ["Si", 0.1233, 0.367, 0.3858], ["Ge", 0.3766, 0.1273, 0.3873], ["Si", 0.1216, 0.8634, 0.3816], ["Ge", 0.3787, 0.6186, 0.3874], ["Si", 0.6374, 0.3613, 0.3832], ["Ge", 0.8967, 0.1039, 0.3795], ["Si", 0.6312, 0.8612, 0.3827], ["Ge", 0.8716, 0.6223, 0.3873], ["Si", 0.0073, 0.2477, 0.3406], ["Ge", 0.2445, 0.003, 0.3427], ["Si", 0.999, 0.7394, 0.3413], ["Ge", 0.2453, 0.4994, 0.3435], ["Si", 0.5012, 0.2467, 0.3422], ["Ge", 0.7441, 0.9973, 0.3406], ["Si", 0.5021, 0.743, 0.3421], ["Ge", 0.7474, 0.502, 0.3417], ["Si", 0.1223, 0.125, 0.2985], ["Ge", 0.3778, 0.375, 0.2985], ["Si", 0.1223, 0.625, 0.2985], ["Ge", 0.3778, 0.875, 0.2985], ["Si", 0.6223, 0.125, 0.2985], ["Ge", 0.8778, 0.375, 0.2985], ["Si", 0.6223, 0.625, 0.2985], ["Ge", 0.8778, 0.875, 0.2985], ["Si", 0.0027, 0.0, 0.2558], ["Ge", 0.2472, 0.25, 0.2558], ["Si", 0.0027, 0.5, 0.2558], ["Ge", 0.2472, 0.75, 0.2558], ["Si", 0.5027, 0.0, 0.2558], ["Ge", 0.7472, 0.25, 0.2558], ["Si", 0.5027, 0.5, 0.2558], ["Ge", 0.7472, 0.75, 0.2558], ["Si", 0.1223, 0.375, 0.2132], ["Ge", 0.3778, 0.125, 0.2132], ["Si", 0.1223, 0.875, 0.2132], ["Ge", 0.3778, 0.625, 0.2132], ["Si", 0.6223, 0.375, 0.2132], ["Ge", 0.8778, 0.125, 0.2132], ["Si", 0.6223, 0.875, 0.2132], ["Ge", 0.8778, 0.625, 0.2132], ["Si", 0.0027, 0.25, 0.1705], ["Ge", 0.2472, 0.0, 0.1705], ["Si", 0.0027, 0.75, 0.1705], ["Ge", 0.2472, 0.5, 0.1705], ["Si", 0.5027, 0.25, 0.1705], ["Ge", 0.7472, 0.0, 0.1705], ["Si", 0.5027, 0.75, 0.1705], ["Ge", 0.7472, 0.5, 0.1705], ["Si", 0.1223, 0.125, 0.1279], ["Ge", 0.3778, 0.375, 0.1279], ["Si", 0.1223, 0.625, 0.1279], ["Ge", 0.3778, 0.875, 0.1279], ["Si", 0.6223, 0.125, 0.1279], ["Ge", 0.8778, 0.375, 0.1279], ["Si", 0.6223, 0.625, 0.1279], ["Ge", 0.8778, 0.875, 0.1279], ["Si", 0.0051, 0.0005, 0.0844], ["Ge", 0.2491, 0.2486, 0.0829], ["Si", 0.0111, 0.4966, 0.084], ["Ge", 0.2482, 0.7456, 0.0809], ["Si", 0.5046, 0.0014, 0.0871], ["Ge", 0.74, 0.2544, 0.0843], ["Si", 0.5021, 0.5058, 0.0829], ["Ge", 0.749, 0.7431, 0.0864], ["Si", 0.1241, 0.3693, 0.0371], ["Ge", 0.3954, 0.1311, 0.043], ["Si", 0.1222, 0.8776, 0.0387], ["Ge", 0.3882, 0.6265, 0.0343], ["Si", 0.6222, 0.3868, 0.0387], ["Ge", 0.8766, 0.1306, 0.0451], ["Si", 0.6154, 0.8665, 0.0474], ["Ge", 0.8912, 0.6306, 0.0447], ["Si", 0.973, 0.2616, 0.9984], ["Ge", 0.2757, 0.9939, 0.0019], ["Si", 0.9743, 0.7757, 0.9978], ["Ge", 0.2692, 0.481, 0.9898], ["Si", 0.4968, 0.2692, 0.9953], ["Ge", 0.7574, 0.9797, 0.0092], ["Si", 0.4884, 0.7883, 0.9943], ["Ge", 0.7835, 0.4917, 0.0001], ["O", 0.4248, 0.657, 0.5756], ["O", 0.6718, 0.9963, 0.9627], ["O", 0.235, 0.0878, 0.9601], ["O", 0.0056, 0.702, 0.9571], ["O", 0.9118, 0.0587, 0.886], ["Zr", 0.61, 0.861, 0.7889], ["O", 0.0013, 0.4184, 0.7227], ["O", 0.4941, 0.543, 0.7197], ["O", 0.464, 0.7447, 0.8085], ["O", 0.9255, 0.7592, 0.6148], ["O", 0.3637, 0.9321, 0.6087], ["Ga", 0.3993, 0.3199, 0.6311], ["O", 0.8507, 0.278, 0.6603], ["Ga", 0.9503, 0.2722, 0.7088], ["O", 0.355, 0.2975, 0.6891], ["O", 0.6318, 0.6783, 0.7618], ["Ga", 0.3742, 0.5043, 0.5593], ["O", 0.0028, 0.9218, 0.5465], ["O", 0.6179, 0.7994, 0.612], ["Ga", 0.1384, 0.0278, 0.6909], ["O", 0.7102, 0.7808, 0.831], ["O", 0.4961, 0.8481, 0.5273], ["O", 0.389, 0.1596, 0.6166], ["Ga", 0.9726, 0.805, 0.6662], ["Ga", 0.3673, 0.4607, 0.6987], ["O", 0.1883, 0.2704, 0.908], ["Zr", 0.1004, 0.1213, 0.7897], ["O", 0.7278, 0.9529, 0.5375], ["O", 0.2351, 0.5551, 0.945], ["O", 0.7854, 0.1272, 0.7111], ["O", 0.3104, 0.3595, 0.5756], ["O", 0.8805, 0.3683, 0.9869], ["O", 0.7677, 0.4845, 0.7041], ["Zr", 0.4829, 0.6626, 0.6371], ["O", 0.4902, 0.9899, 0.8074], ["Ga", 0.1912, 0.2986, 0.541], ["O", 0.3063, 0.7192, 0.6627], ["Ga", 0.8372, 0.5767, 0.5584], ["O", 0.528, 0.434, 0.5451], ["O", 0.0704, 0.5853, 0.7823], ["O", 0.2214, 0.5128, 0.7166], ["Ga", 0.0972, 0.5401, 0.514], ["Ga", 0.3044, 0.7783, 0.8076], ["O", 0.9001, 0.3563, 0.4474], ["O", 0.5807, 0.0148, 0.6644], ["O", 0.1681, 0.1327, 0.8492], ["O", 0.524, 0.1733, 0.7396], ["O", 0.7172, 0.2301, 0.5455], ["Ga", 0.0267, 0.7738, 0.572], ["Ga", 0.4282, 0.4281, 0.8302], ["O", 0.7759, 0.5586, 0.9514], ["Zr", 0.7331, 0.4116, 0.6455], ["O", 0.3474, 0.4895, 0.7846], ["O", 0.8845, 0.9345, 0.6876], ["Ga", 0.3455, 0.0719, 0.5683], ["Zr", 0.8864, 0.6378, 0.9121], ["O", 0.1161, 0.902, 0.6538], ["O", 0.5071, 0.5776, 0.4782], ["O", 0.383, 0.8843, 0.9825], ["Ga", 0.672, 0.8594, 0.9271], ["O", 0.0555, 0.5435, 0.4606], ["O", 0.3883, 0.2664, 0.8356], ["O", 0.5596, 0.0383, 0.4578], ["O", 0.0483, 0.6966, 0.7009], ["O", 0.3085, 0.0459, 0.6916], ["Ga", 0.9688, 0.6139, 0.8271], ["O", 0.6804, 0.9221, 0.7312], ["Zr", 0.9218, 0.5754, 0.7288], ["Zr", 0.3303, 0.7764, 0.5302], ["O", 0.8285, 0.4743, 0.6005], ["Zr", 0.364, 0.0804, 0.8315], ["Ga", 0.181, 0.4667, 0.7723], ["Ga", 0.2209, 0.3082, 0.8527], ["Ga", 0.4241, 0.0303, 0.6502], ["Ga", 0.5719, 0.2842, 0.5666], ["O", 0.8749, 0.8791, 0.442], ["O", 0.005, 0.1777, 0.9607], ["O", 0.063, 0.0247, 0.4586], ["Ga", 0.8753, 0.1036, 0.6592], ["O", 0.1228, 0.9314, 0.9073], ["O", 0.8666, 0.873, 0.9903], ["O", 0.9518, 0.1861, 0.7587], ["O", 0.7537, 0.1973, 0.4715], ["O", 0.8184, 0.0245, 0.615], ["O", 0.6442, 0.9758, 0.8862], ["Ga", 0.4715, 0.6084, 0.7731], ["O", 0.5762, 0.4225, 0.4242], ["O", 0.8026, 0.7139, 0.692], ["O", 0.8109, 0.8019, 0.9062], ["O", 0.3874, 0.4873, 0.6409], ["O", 0.9749, 0.9979, 0.8086], ["O", 0.0775, 0.9924, 0.7413], ["O", 0.4213, 0.1116, 0.8993], ["Ga", 0.6531, 0.6157, 0.7075], ["Ga", 0.213, 0.6808, 0.7106], ["Ga", 0.2421, 0.8302, 0.6272], ["O", 0.945, 0.1426, 0.5329], ["O", 0.984, 0.6378, 0.5414], ["O", 0.3575, 0.3935, 0.455], ["Ga", 0.1293, 0.8451, 0.8612], ["O", 0.8194, 0.572, 0.858], ["O", 0.2081, 0.2211, 0.4879], ["Zr", 0.0717, 0.0988, 0.9089], ["O", 0.0341, 0.1509, 0.6753], ["O", 0.7014, 0.6667, 0.5425], ["O", 0.7547, 0.9871, 0.7998], ["O", 0.2981, 0.4579, 0.8664], ["Ga", 0.628, 0.0791, 0.7152], ["O", 0.577, 0.316, 0.6219], ["O", 0.0399, 0.5621, 0.8797], ["O", 0.3853, 0.8853, 0.4369], ["O", 0.5683, 0.7586, 0.9542], ["O", 0.2421, 0.9246, 0.8248], ["O", 0.4924, 0.145, 0.5431], ["O", 0.78, 0.4646, 0.516], ["O", 0.5706, 0.2145, 0.9571], ["O", 0.2321, 0.7116, 0.857], ["O", 0.1917, 0.7695, 0.5775], ["Zr", 0.7013, 0.8542, 0.6667], ["Zr", 0.8769, 0.009, 0.752], ["Zr", 0.115, 0.0453, 0.5161], ["O", 0.2968, 0.7338, 0.7539], ["Ga", 0.5774, 0.0872, 0.9209], ["O", 0.6221, 0.5592, 0.6474], ["Ga", 0.3678, 0.1692, 0.727], ["O", 0.1416, 0.3276, 0.802], ["O", 0.2815, 0.1314, 0.7733], ["O", 0.3744, 0.332, 0.9722], ["O", 0.5645, 0.515, 0.817], ["O", 0.8465, 0.6048, 0.7829], ["Ga", 0.2033, 0.5747, 0.8899], ["Ga", 0.8699, 0.0158, 0.563], ["Zr", 0.6361, 0.086, 0.5084], ["Ga", 0.6307, 0.8142, 0.5563], ["Zr", 0.8437, 0.9256, 0.8518], ["Ga", 0.626, 0.539, 0.5144], ["O", 0.2752, 0.9613, 0.5292], ["O", 0.9778, 0.7821, 0.8464], ["O", 0.2539, 0.5688, 0.5273], ["O", 0.235, 0.7551, 0.4788], ["Ga", 0.7069, 0.614, 0.8168], ["O", 0.5595, 0.7573, 0.6853], ["O", 0.1887, 0.1474, 0.5641], ["Ga", 0.321, 0.2071, 0.933], ["Zr", 0.8652, 0.2999, 0.5124], ["O", 0.0469, 0.3817, 0.5304]]}, "structure_after_r2scan": {"lattice_angstrom": [[11.106, 0.0, 0.0], [0.0, 11.106, 0.0], [0.0, 0.0, 32.56]], "sites_fractional": [["Si", 0.9805, 0.9648, 0.4237], ["Ge", 0.2553, 0.2779, 0.4365], ["Si", 0.9774, 0.4791, 0.4253], ["Ge", 0.2657, 0.7816, 0.4258], ["Si", 0.4862, 0.9779, 0.42], ["Ge", 0.7833, 0.255, 0.4199], ["Si", 0.4497, 0.5012, 0.4401], ["Ge", 0.7557, 0.7638, 0.4385], ["Si", 0.1177, 0.3719, 0.3859], ["Ge", 0.3736, 0.1333, 0.3882], ["Si", 0.1175, 0.8688, 0.3815], ["Ge", 0.3737, 0.626, 0.387], ["Si", 0.6329, 0.3672, 0.3832], ["Ge", 0.8903, 0.1106, 0.3806], ["Si", 0.6296, 0.8654, 0.3842], ["Ge", 0.8668, 0.6289, 0.3878], ["Si", 0.0058, 0.2481, 0.3404], ["Ge", 0.2452, 0.005, 0.3427], ["Si", 0.9978, 0.74, 0.3413], ["Ge", 0.2449, 0.4999, 0.343], ["Si", 0.5005, 0.2485, 0.3421], ["Ge", 0.7426, 0.997, 0.3406], ["Si", 0.5035, 0.7472, 0.3421], ["Ge", 0.7483, 0.5034, 0.3415], ["Si", 0.1223, 0.125, 0.2985], ["Ge", 0.3778, 0.375, 0.2985], ["Si", 0.1223, 0.625, 0.2985], ["Ge", 0.3778, 0.875, 0.2985], ["Si", 0.6223, 0.125, 0.2985], ["Ge", 0.8778, 0.375, 0.2985], ["Si", 0.6223, 0.625, 0.2985], ["Ge", 0.8778, 0.875, 0.2985], ["Si", 0.0027, 0.0, 0.2558], ["Ge", 0.2472, 0.25, 0.2558], ["Si", 0.0027, 0.5, 0.2558], ["Ge", 0.2472, 0.75, 0.2558], ["Si", 0.5027, 0.0, 0.2558], ["Ge", 0.7472, 0.25, 0.2558], ["Si", 0.5027, 0.5, 0.2558], ["Ge", 0.7472, 0.75, 0.2558], ["Si", 0.1223, 0.375, 0.2132], ["Ge", 0.3778, 0.125, 0.2132], ["Si", 0.1223, 0.875, 0.2132], ["Ge", 0.3778, 0.625, 0.2132], ["Si", 0.6223, 0.375, 0.2132], ["Ge", 0.8778, 0.125, 0.2132], ["Si", 0.6223, 0.875, 0.2132], ["Ge", 0.8778, 0.625, 0.2132], ["Si", 0.0027, 0.25, 0.1705], ["Ge", 0.2472, 0.0, 0.1705], ["Si", 0.0027, 0.75, 0.1705], ["Ge", 0.2472, 0.5, 0.1705], ["Si", 0.5027, 0.25, 0.1705], ["Ge", 0.7472, 0.0, 0.1705], ["Si", 0.5027, 0.75, 0.1705], ["Ge", 0.7472, 0.5, 0.1705], ["Si", 0.1223, 0.125, 0.1279], ["Ge", 0.3778, 0.375, 0.1279], ["Si", 0.1223, 0.625, 0.1279], ["Ge", 0.3778, 0.875, 0.1279], ["Si", 0.6223, 0.125, 0.1279], ["Ge", 0.8778, 0.375, 0.1279], ["Si", 0.6223, 0.625, 0.1279], ["Ge", 0.8778, 0.875, 0.1279], ["Si", 0.0033, 0.0017, 0.0847], ["Ge", 0.2472, 0.2511, 0.0836], ["Si", 0.0088, 0.4987, 0.0844], ["Ge", 0.247, 0.7473, 0.0813], ["Si", 0.5031, 0.0023, 0.0876], ["Ge", 0.7396, 0.2544, 0.085], ["Si", 0.501, 0.5072, 0.0832], ["Ge", 0.7471, 0.7445, 0.0869], ["Si", 0.1218, 0.3719, 0.0375], ["Ge", 0.3913, 0.1313, 0.0439], ["Si", 0.1202, 0.8789, 0.0387], ["Ge", 0.3865, 0.6291, 0.0346], ["Si", 0.621, 0.3861, 0.0395], ["Ge", 0.875, 0.1319, 0.045], ["Si", 0.6141, 0.8685, 0.0479], ["Ge", 0.887, 0.6311, 0.0449], ["Si", 0.9711, 0.266, 0.9997], ["Ge", 0.2741, 0.9944, 0.0025], ["Si", 0.9702, 0.7778, 0.9993], ["Ge", 0.2663, 0.484, 0.992], ["Si", 0.4904, 0.2711, 0.9977], ["Ge", 0.7549, 0.9814, 0.0101], ["Si", 0.4868, 0.791, 0.9955], ["Ge", 0.7802, 0.4905, 0.0012], ["O", 0.4121, 0.6664, 0.5766], ["O", 0.6678, 0.9988, 0.9633], ["O", 0.2359, 0.0894, 0.9602], ["O", 0.0011, 0.7037, 0.9583], ["O", 0.9108, 0.0572, 0.8893], ["Zr", 0.5995, 0.8652, 0.79], ["O", 0.0001, 0.4285, 0.724], ["O", 0.4936, 0.5409, 0.7224], ["O", 0.4448, 0.75, 0.8007], ["O", 0.909, 0.7703, 0.6142], ["O", 0.3464, 0.9465, 0.6102], ["Ga", 0.3857, 0.3326, 0.6321], ["O", 0.84, 0.2897, 0.6629], ["Ga", 0.9436, 0.2848, 0.7094], ["O", 0.3409, 0.3089, 0.6906], ["O", 0.6313, 0.6812, 0.7631], ["Ga", 0.3641, 0.5157, 0.5579], ["O", 0.9907, 0.9347, 0.5479], ["O", 0.6005, 0.8139, 0.6138], ["Ga", 0.124, 0.0326, 0.693], ["O", 0.6951, 0.7841, 0.8335], ["O", 0.4824, 0.8572, 0.5291], ["O", 0.3754, 0.1728, 0.6175], ["Ga", 0.95, 0.8102, 0.6671], ["Ga", 0.3601, 0.4711, 0.701], ["O", 0.1894, 0.2749, 0.9104], ["Zr", 0.0889, 0.1379, 0.7918], ["O", 0.7145, 0.9656, 0.5397], ["O", 0.2369, 0.5609, 0.9468], ["O", 0.7693, 0.1346, 0.713], ["O", 0.2995, 0.3734, 0.5763], ["O", 0.878, 0.3702, 0.9857], ["O", 0.7629, 0.4957, 0.7045], ["Zr", 0.4693, 0.6714, 0.6375], ["O", 0.4846, 0.9959, 0.8088], ["Ga", 0.1809, 0.311, 0.541], ["O", 0.2952, 0.7304, 0.6632], ["Ga", 0.8251, 0.5898, 0.5602], ["O", 0.518, 0.4467, 0.5451], ["O", 0.0672, 0.5949, 0.7848], ["O", 0.2196, 0.5319, 0.7203], ["Ga", 0.0844, 0.5509, 0.5144], ["Ga", 0.2862, 0.7855, 0.8052], ["O", 0.891, 0.3661, 0.4476], ["O", 0.5626, 0.0278, 0.6665], ["O", 0.1586, 0.1418, 0.851], ["O", 0.5087, 0.1876, 0.7412], ["O", 0.7058, 0.2445, 0.5459], ["Ga", 0.0136, 0.7858, 0.5723], ["Ga", 0.4221, 0.4333, 0.8329], ["O", 0.7686, 0.5592, 0.9523], ["Zr", 0.721, 0.4212, 0.646], ["O", 0.3438, 0.4975, 0.7869], ["O", 0.8687, 0.9448, 0.6886], ["Ga", 0.333, 0.0843, 0.5689], ["Zr", 0.8819, 0.6392, 0.915], ["O", 0.0999, 0.9076, 0.656], ["O", 0.4982, 0.585, 0.4778], ["O", 0.3831, 0.8876, 0.9826], ["Ga", 0.6702, 0.8608, 0.9286], ["O", 0.0476, 0.5509, 0.4608], ["O", 0.381, 0.2725, 0.837], ["O", 0.5536, 0.042, 0.4591], ["O", 0.0327, 0.6984, 0.6989], ["O", 0.2922, 0.0592, 0.6929], ["Ga", 0.9671, 0.6255, 0.8293], ["O", 0.6548, 0.9303, 0.7323], ["Zr", 0.9145, 0.582, 0.7299], ["Zr", 0.3165, 0.7881, 0.5308], ["O", 0.8162, 0.4826, 0.6012], ["Zr", 0.3569, 0.0835, 0.8335], ["Ga", 0.1768, 0.4778, 0.7751], ["Ga", 0.2161, 0.3142, 0.8553], ["Ga", 0.4069, 0.0443, 0.6515], ["Ga", 0.5598, 0.2964, 0.5668], ["O", 0.8741, 0.8858, 0.4435], ["O", 0.0047, 0.1809, 0.9622], ["O", 0.0607, 0.0322, 0.4586], ["Ga", 0.8612, 0.1138, 0.6614], ["O", 0.1213, 0.9334, 0.9108], ["O", 0.8618, 0.8738, 0.9902], ["O", 0.94, 0.2019, 0.7597], ["O", 0.7446, 0.2073, 0.4723], ["O", 0.8056, 0.0424, 0.6158], ["O", 0.6452, 0.979, 0.8869], ["Ga", 0.4791, 0.6031, 0.7758], ["O", 0.5686, 0.4293, 0.4233], ["O", 0.7891, 0.7276, 0.6919], ["O", 0.8078, 0.8032, 0.9068], ["O", 0.3774, 0.4987, 0.6438], ["O", 0.964, 0.0194, 0.8111], ["O", 0.0617, 0.0057, 0.7436], ["O", 0.4178, 0.1125, 0.8988], ["Ga", 0.6454, 0.6242, 0.7076], ["Ga", 0.1981, 0.6967, 0.711], ["Ga", 0.2272, 0.8415, 0.6282], ["O", 0.9328, 0.1545, 0.5333], ["O", 0.9719, 0.649, 0.5421], ["O", 0.3498, 0.4018, 0.4545], ["Ga", 0.127, 0.8504, 0.8643], ["O", 0.8196, 0.5771, 0.859], ["O", 0.1983, 0.2327, 0.4879], ["Zr", 0.0721, 0.1017, 0.9117], ["O", 0.0215, 0.1583, 0.6771], ["O", 0.687, 0.6776, 0.5455], ["O", 0.7495, 0.9852, 0.8001], ["O", 0.2924, 0.4651, 0.8679], ["Ga", 0.6116, 0.0896, 0.718], ["O", 0.5644, 0.3287, 0.6222], ["O", 0.0371, 0.5714, 0.8818], ["O", 0.3828, 0.8886, 0.4371], ["O", 0.5658, 0.7601, 0.955], ["O", 0.2407, 0.9321, 0.8292], ["O", 0.4804, 0.1567, 0.5436], ["O", 0.7708, 0.4784, 0.517], ["O", 0.5547, 0.2144, 0.9575], ["O", 0.2264, 0.7159, 0.8569], ["O", 0.1782, 0.7804, 0.5786], ["Zr", 0.6805, 0.8674, 0.6693], ["Zr", 0.8696, 0.0239, 0.7538], ["Zr", 0.1027, 0.0576, 0.5163], ["O", 0.2412, 0.7886, 0.7525], ["Ga", 0.5722, 0.0863, 0.9221], ["O", 0.6118, 0.5691, 0.6484], ["Ga", 0.3523, 0.1803, 0.7289], ["O", 0.1361, 0.3382, 0.8043], ["O", 0.2698, 0.1384, 0.7752], ["O", 0.369, 0.337, 0.9748], ["O", 0.5611, 0.5202, 0.8205], ["O", 0.8451, 0.6184, 0.7842], ["Ga", 0.2001, 0.5825, 0.8923], ["Ga", 0.8583, 0.0293, 0.5641], ["Zr", 0.6261, 0.0979, 0.5089], ["Ga", 0.6175, 0.8269, 0.5581], ["Zr", 0.837, 0.9327, 0.8543], ["Ga", 0.6173, 0.5524, 0.5143], ["O", 0.2621, 0.9723, 0.5304], ["O", 0.9749, 0.795, 0.8464], ["O", 0.2406, 0.5811, 0.5281], ["O", 0.2284, 0.7651, 0.4786], ["Ga", 0.7069, 0.6212, 0.8189], ["O", 0.5449, 0.7614, 0.687], ["O", 0.1781, 0.1606, 0.564], ["Ga", 0.3227, 0.2105, 0.9349], ["Zr", 0.8542, 0.3133, 0.5127], ["O", 0.0354, 0.3925, 0.531]]}, "definitions": "The barrier for holes is the channel's valence edge less the insulator's, and that for electrons is the insulator's conduction edge less the channel's. By our own rule, the glass's valence edge passes over one filled level for every 20 anions, which in oxides usually puts it 0.2 to 0.7 eV under the highest, and with nitrogen can put it further. Its conduction edge passes over up to as many empty levels that are spread over fewer than ten atoms.", "run_times": ["r²SCAN and HSE06 on the channel's crystal in our DFT code (8 atoms): 40 s on 16 vCPUs (AMD EPYC).", "melt, quench and vibrations of the glass with PET-MAD, 6 runs (114 atoms): 2,698 to 2,878 s each on 4 vCPUs (AMD EPYC).", "r²SCAN relaxation of the glass in our DFT code, 6 runs (114 atoms): 90 to 799 s each on 16 vCPUs (AMD EPYC, Intel Xeon).", "levels of the glass in our DFT code, once with HSE06 and twice with dielectric-dependent PBE0, 6 runs (114 atoms): 331 to 737 s each on 16 vCPUs (AMD EPYC, Intel Xeon).", "melt and quench of the insulator on the channel with PET-MAD, 10 runs (234 atoms): 567 to 1,895 s each on 16 vCPUs (AMD EPYC, Intel Xeon).", "r²SCAN relaxation of the stack in our DFT code, 10 runs (234 atoms): 192 to 369 s each on 16 vCPUs (AMD EPYC, Intel Xeon)."]}